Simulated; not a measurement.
{"formula": "YBiSe3", "space_group": "R3m", "property": "refractive index and optical absorption", "method": {"name": "r²SCAN with spin–orbit coupling, by independent particles, with the shift that would give HSE06's gap without the coupling, and without excitons, local fields or phonons", "program": "dft", "known_error": "In our tests it missed 15 measured gaps of compounds of Tl, Pb or Bi by 0.4 eV on average, mostly too low, and eight refractive indices were 4% too high."}, "notes": ["Each transition is smeared by 0.1 eV, which limits how well an onset is placed.", "Local fields would lower the index and the absorption most for light polarised perpendicular to its layers. In our tests on four layered semiconductors, that index less the one within the layers was 0.2 to 0.6 too high, so a large birefringence may be half the real one, and a small one many times too small or of the wrong sign.", "The remaining notes are on the crystal's structure and ground state.", "Without spin–orbit coupling, the gap in r²SCAN+rVV10 of a compound of Pb, Bi or Po can be far wider than the real one, as it is in PbTe and Bi₂Te₃.", "With spin–orbit coupling a gap in r²SCAN+rVV10 is usually too narrow, so it needn't be nearer the real one than the gap without."], "caution": "Some of these results are doubtful; see the notes after them.", "values": {"refractive_index_at_long_wavelengths": 3.43, "electronic_permittivity": 11.8, "refractive_index_at_589_nm": 3.75, "refractive_index_at_589_nm_by_polarisation": {"across c": 3.76, "along c": 3.72}, "birefringence_at_long_wavelengths": 0.318, "birefringence_at_589_nm": 0.044, "abbe_number": null, "onset_of_direct_absorption_at_1_per_μm_eV": 0.79, "onset_above_band_gap_eV": 0.03, "onset_of_direct_absorption_at_10_per_μm_eV": 1.69, "direct_absorption_at_589_nm_per_μm": 16, "efficiency_of_an_ideal_solar_cell_0.5_μm_thick_by_direct_absorption_percent": 24.2}, "structure": {"cell": {"a": 4.126, "c": 29.047}, "sites": [["Y", "3a", 0, 0, 0], ["Bi", "3a", 0, 0, 0.201], ["Se", "3a", 0, 0, 0.3815], ["Se", "3a", 0, 0, 0.6048], ["Se", "3a", 0, 0, 0.8151]], "relaxed_in": "r²SCAN+rVV10", "starting_structure": "a calculated one, made by putting other elements into a structure from the Materials Project or the Crystallography Open Database and relaxing it with the learned potential PET-OMat"}, "ground_state": {"method": "r²SCAN+rVV10", "program": "dft", "energy_above_hull_meV_per_atom": 36, "magnetic_order": "none"}, "notes_on_the_results": {"notes": ["Every transition is moved up by 0.19 eV, which without the coupling would make the least direct gap 1.57 eV, as in HSE06. The coupling narrows r²SCAN's least direct gap by 0.80 eV, to 0.58 eV, which the shift makes 0.77 eV. It narrows r²SCAN's band gap by 0.80 eV, and the same change turns the 1.57 eV in HSE06 into 0.77 eV.", "Some polarisation reaches 1 per μm at 0.78 eV, and at 0.91 eV all of them do, a spread of 0.14 eV. By axis, it is first reached at 0.78 eV across c and 0.91 eV along c.", "Up to 8 eV, the mean ε₂, smoothed, has a peak of 16 at 3.8 eV.", "Light of 589 nm lies above the direct gap, so the index there is the real part of a complex one, which we haven't tested and which can change fast with the wavelength. The mean index rises by 0.0132 from 656 to 486 nm, for an Abbe number of 207.9, which doesn't count, since the crystal absorbs at or near those wavelengths.", "Sunlight (AM1.5G) offers 56.7 mA/cm² above the band gap of 0.77 eV, of which a film 500 nm thick on a mirror, with no reflection at its front, absorbs 54.4. With only the radiative loss of a perfect absorber with that gap, a film's efficiency would be 24.2%.", "Without the coupling, by the same functional and shift, absorption would reach 1 per μm at 1.70 eV, which is 0.13 eV above its band gap of 1.57 eV; the spread between polarisations would be 0.12 eV; at 589 nm the absorption would be 5.1 per μm and the index 3.91; a film's efficiency would be 26.9%."]}, "run_times": {"this_property": ["r²SCAN single point, 2 runs (5 atoms): 6 s (100 k-points) and 10 s (338 k-points) on 4 vCPUs.", "r²SCAN single point with band energies, 2 runs (5 atoms, 100 k-points): 8 s (bands at 22 k-points) and 15 s (bands at 59 k-points) on 4 vCPUs (Intel Xeon).", "HSE06 single point with band energies (5 atoms, 121 k-points, bands at 2 k-points): 57 s on 16 vCPUs (Intel Xeon).", "r²SCAN+SOC single point with band energies (5 atoms, 100 k-points, with a search for the band edges): 32 s on 16 vCPUs (Intel Xeon).", "r²SCAN+SOC single point with independent-particle optics (5 atoms, 512 k-points, 4,096-point k-mesh for the optics, 62 empty bands): 8.9 min on 16 vCPUs (Intel Xeon).", "r²SCAN single point with independent-particle optics (5 atoms, 512 k-points, 4,096-point k-mesh for the optics, 31 empty bands): 74 s on 16 vCPUs (AMD EPYC).", "r²SCAN single point with independent-particle optics (5 atoms, 121 k-points, 31 empty bands): 2.8 min on 4 vCPUs (AMD EPYC).", "Together these used 3.3 vCPU-hours."]}}